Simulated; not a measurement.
{"formula": "RbLiSnSe2", "space_group": "C2/m", "property": "orbital make-up of the electronic states", "method": {"name": "r²SCAN+rVV10, with Löwdin's projections of the states", "program": "our DFT code", "known_error": "In our tests on 61 crystals, our DFT code and VASP agreed within 0.05 eV on a centre and 1 point on a share nine times in ten, but another choice of orbitals often changes a share by 10 to 60% of itself, and typically moves a centre by 0.1 eV, or by 0.3 for an early metal's d and 0.7 for a metal's p."}, "notes": ["Our DFT code projects the states on free atoms' orbitals, made orthogonal by Löwdin's method, and our own script averages over energy, so counts and shares are approximate.", "A shell's centre is the mean energy of the middle 80% of its filled states, over all its element's atoms, and its marks are the means around their 10% and 90% points. Its count includes its share of the bonds, so a formally empty shell has one too.", "Energies are from the valence-band top, and states are counted down to −17 eV. A shell may have gaps between its marks, so its centre is a mean and needn't be a level. Weight in a distant band can pull a mark far out, and the centre too.", "The shares of the highest filled and the lowest empty state are means over any states that are degenerate with them. Those within 0.3 eV can differ, since a flatter band nearby can outweigh that state.", "The rest of the states lies in shells that aren't named, such as most elements' outer s, or in no orbital, as between the atoms. Most metals' empty p shells aren't projected on, so their neighbours' counts and shares take in part of that weight.", "These states are calculated without spin–orbit coupling, which would split Rb 4p, Se 4p and Sn 5p.", "The remaining notes are on the crystal's structure and ground state.", "The gap in r²SCAN+rVV10 is typically 20 to 30% too narrow, by our tests."], "caution": "The crystal's structure or ground state is in some doubt; see the notes after the results.", "structure": {"cell": {"a": 14.661, "b": 4.097, "c": 10.336, "beta": 111.5}, "sites": [["Rb", "4i", 0.107, 0, 0.211], ["Li", "4i", 0.203, 0, 0.9001], ["Sn", "4i", 0.4336, 0, 0.3395], ["Se", "4i", 0.1807, 0, 0.6355], ["Se", "4i", 0.383, 0, 1.0603]], "relaxed_in": "r²SCAN+rVV10", "starting_structure": "a calculated one from the Alexandria database"}, "values": {"filled_shells": {"Rb 4p": {"electrons_per_atom": 6.0, "centre_eV": -11.15, "lower_mark_eV": -11.4, "upper_mark_eV": -11.1}, "Sn 5s": {"electrons_per_atom": 1.7, "centre_eV": -5.82, "lower_mark_eV": -9.6, "upper_mark_eV": -0.4}, "Sn 5p": {"electrons_per_atom": 2.1, "centre_eV": null, "lower_mark_eV": null, "upper_mark_eV": -0.7}, "Se 4p": {"electrons_per_atom": 4.9, "centre_eV": -1.93, "lower_mark_eV": -4.0, "upper_mark_eV": -0.6}}, "shares_within_0.3_eV_of_the_valence_band_top_percent": {"Se 4p": 56, "Sn 5s": 22, "Sn 5p": 17, "the rest": 5}, "shares_within_0.3_eV_of_the_conduction_band_bottom_percent": {"Sn 5p": 48, "Se 4p": 18, "Sn 5s": 8, "the rest": 26}, "shares_of_the_highest_filled_state_percent": {"Se 4p": 65, "Sn 5s": 17, "Sn 5p": 13, "the rest": 5}, "shares_of_the_lowest_empty_state_percent": {"Sn 5p": 51, "Se 4p": 13, "Sn 5s": 6, "the rest": 31}}, "ground_state": {"method": "r²SCAN+rVV10", "program": "our DFT code", "energy_above_hull_meV_per_atom": 26, "magnetic_order": "none"}, "notes_on_the_results": {"notes": ["Part of Sn 5p lies far down, among the s bands, which pull its lower mark down to −10.9 eV, and can pull its centre too, which comes out at −3.29 eV, so neither is given as a value.", "The highest energy at which Rb 4p holds most of the states is −10.99 eV, and the next band begins 3.55 eV above that.", "The remaining notes are on the crystal's structure and ground state.", "The crystal's relaxation moved far from the starting structure.", "The crystal's strongest bonds, judged by their lengths, formed layers before its relaxation, and now form a three-dimensional network."]}, "run_times": {"this_property": ["Our DFT code, r²SCAN+rVV10 single point with density of states (10 atoms, 147 k-points, 1,176-point k-mesh for the density of states): 63 s on 16 vCPUs (Intel Xeon)."]}}